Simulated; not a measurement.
{"formula": "Sr2CuO2Br", "space_group": "R-3m", "property": "point defect", "of": {"defect": "Cu vacancy"}, "method": {"name": "r²SCAN supercell at one k-point, searched from several starting structures in PBEsol, corrected for its size, and set against HSE06's band edges", "program": "VASP 6.6.1, with our DFT code for the band edges and the permittivity, and pydefect 0.10.1 for the correction"}, "notes": ["Charges from +1 to −1 were calculated, in a supercell of 48 atoms whose images lie 10.7 Å apart. There, at one mean-value k-point, away from Γ, VASP relaxed eight defect structures with PBEsol, and then, with r²SCAN, the best at each charge that the defect held. A relaxation stops, often at its first step in the second functional, once it is predicted to gain under 4 meV more in the first or 8 meV in the second, and that gain is counted. One that runs out of steps may have up to 50 meV left. The size correction (after Kumagai and Oba) uses a static permittivity of 7.4.", "The remaining notes are on the crystal's structure and ground state.", "r²SCAN puts Cu's and Ag's filled d levels too high, so such a compound's gap is typically 0.8 to 1.5 eV too narrow, and can close."], "caution": "Some of these results are doubtful; see the notes after them.", "structure": {"cell": {"a": 4.043, "c": 28.322}, "sites": [["Sr", "6c", 0, 0, 0.2475], ["Cu", "3a", 0, 0, 0], ["O", "6c", 0, 0, 0.0633], ["Br", "3b", 0, 0, 0.5]], "relaxed_in": "r²SCAN", "starting_structure": "a measured one from the Crystallography Open Database"}, "values": {"host_band_gap_eV": 4.18, "stable_charges": [0, -1], "transition_levels": [{"charges": "0/-1", "above_valence_band_eV": 1.25, "below_conduction_band_eV": 2.93}], "formation_energy_with_fermi_level_at_valence_band_top_eV": {"+1": 2.44, "0": 2.35, "-1": 3.6}, "formation_energy_with_fermi_level_in_mid_gap_eV": 1.51, "growth_for_these_energies": {"favours_the_defect": "most", "chemical_potentials_from_elements_at_0_K_eV": {"Cu": -0.06}, "in_equilibrium_with": ["solid SrO from the Materials Project", "solid Sr₄OBr₆ from the Materials Project", "solid Sr₂CuO₃ from the Materials Project"]}, "opposite_growth": {"chemical_potentials_from_elements_at_0_K_eV": {"Cu": 0.0}, "in_equilibrium_with": ["elemental Cu"], "adds_to_formation_energy_eV": 0.06}, "unpaired_electrons": {"0": 1, "-1": 0}}, "ground_state": {"method": "r²SCAN", "program": "our DFT code", "energy_above_hull_meV_per_atom": 0, "magnetic_order": "none"}, "notes_on_the_results": {"notes": ["Aligned by the mean electrostatic potential, HSE06's valence-band top lies 1.10 eV below r²SCAN's, and its conduction-band bottom 0.23 eV above r²SCAN's, whose gap is 2.85 eV with the supercell's settings. Unless it is said below, a deep level stays put while those edges move, so its depth changes by that edge's shift.", "No positive state was found to be stable in the gap (though the crossing (+1/0) lies only 0.09 eV inside the valence band).", "At a charge of −1, its 2 nearest O (at first 1.79 Å away) move about 0.25 Å outwards. At a charge of 0, with one unpaired electron and 59% of the atoms' spin on seven Cu, its 2 nearest O (at first 1.79 Å away) move about 0.2 Å outwards.", "At a charge of +1 it or the atoms near it can rearrange, but the best such structure that was found misses being stable by 0.09 eV where it comes nearest: one O atom nearby moves 1.0 Å towards the site, and then has 1 O at 1.54 Å, while one other O atom moves 1.0 Å towards the site.", "The following capture's numbers are only for information, and aren't settled, since its level may in truth be shallow. At a charge of 0 the defect can capture an electron from the conduction-band bottom, which frees 2.93 eV. The atoms then move, by 0.8 amu^½ Å in mass-weighted distance, and give 0.23 eV to phonons, so the emission peaks at 2.70 eV. Of that relaxation, 0.18 eV is the correction for the cell's size, mostly for the ions' polarisation beyond it. The motion and its forces are only those within the cell. They relax too little within the cell for the phonons' energy to be told from noise, but by a classical estimate the band is 0.26 eV wide at half its height at 300 K. As it came, that energy is 62 meV, for a Huang–Rhys factor of 3.8, which is only for information. The two states' parabolas cross 7.9 eV up, which is the classical barrier to capture without light. Any error in HSE06's gap passes into these energies.", "Br₂ and O₂ are taken as no richer than at 1000 K and 1 bar, and all else is at 0 K. With the Fermi level less than 0.58 eV below the conduction-band bottom its energy is below zero, so it would form until it had pushed the Fermi level back.", "The depth of the level (0/−1) is nearly all the valence-band top's move to HSE06's and the size correction, so it may in truth be shallow. Only the nearest neighbours are listed, so longer bonds may be left out. HSE06 often makes so wide a gap too narrow, by a few tenths of an eV or, in the widest, by over 2 eV, so levels may lie further from one edge or both than is given, and one just inside the true gap may be missed. The edges' error also passes into the formation energies of charged states, and of those with a shallow or localised carrier."], "on_the_method": {"known_error": "This sort of defect wasn't checked systematically, but donors' levels deeper than 0.1 eV were 0.4 eV from measured ones on average, and anion vacancies' 0.6 eV; formation energies were 0.5 eV off for Schottky and Frenkel pairs, nearly all in halides, and a like calculation of neutral oxygen vacancies was 0.8 eV off."}}, "run_times": {"this_property": ["Our DFT code, r²SCAN single point (6 atoms, 100 k-points): 4 s on 4 vCPUs (AMD EPYC).", "Our DFT code, HSE06 single point with band energies (6 atoms, 100 k-points, bands at 1 k-point): 21 s on 16 vCPUs (AMD EPYC).", "Our DFT code, r²SCAN single point with band energies (6 atoms, 144 k-points, bands at 4 k-points): 4 s on 4 vCPUs (AMD EPYC).", "Our DFT code, r²SCAN DFPT Γ-point phonons, permittivity and Born charges with their ground state (6 atoms, 121 k-points, further k-points of its own for the field's response): 15 s on 16 vCPUs (AMD EPYC).", "pydefect, finite-size charge corrections, 15 runs: 2 to 3 s each on 4 vCPUs (AMD EPYC), summing to 37 s.", "Its runs, timed or not, include those on the perfect crystal, and any on an element, but not those behind its hull of competing phases."]}}